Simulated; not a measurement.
{"formula": "Mg2Ga2Se4S", "space_group": "P-3m1", "property": "relaxed structure and formation energy", "method": {"name": "r²SCAN+rVV10", "program": "dft", "known_error": "On layered crystals in our tests, it missed measured formation enthalpies by 0.08 eV per atom and volumes by 1.9% on average. Its competing phases and elements may have used any of our builds. Put on one zero, their energies agreed within 0.13 meV per atom in nine of ten, but about one magnetic run in fifty ended in another state."}, "notes": ["A learned potential took the relaxation's first steps, and DFT finished it. No distortion of lower symmetry was looked for, except any that an order of spins or orbitals brings, so the crystal may be unstable against one.", "The hull is built from a list of measured and predicted phases of these elements, in the same method. Most of those were relaxed by a learned potential and then loosely by DFT, which in a few left the potential's cell as it was.", "A label such as Se1 counts that element's sites, in the structure's order.", "The formation energy is relative to hcp Mg, α-Ga, trigonal Se and orthorhombic S₈.", "Our list of phases has no other structure of this formula, so none was compared.", "The gap in r²SCAN+rVV10 is typically 20 to 30% too narrow, by our tests."], "structure": {"cell": {"a": 3.838, "c": 15.874}, "sites": [["Mg", "2d", "1/3", "2/3", 0.0936], ["Ga", "2d", "1/3", "2/3", 0.6725], ["Se", "2d", "1/3", "2/3", 0.3966], ["Se", "2d", "1/3", "2/3", 0.8175], ["S", "1a", 0, 0, 0]], "relaxed_in": "r²SCAN+rVV10", "before_relaxation": {"source": "a calculated one, made by putting other elements into a structure from the Materials Project or the Crystallography Open Database and relaxing it with the learned potential PET-OMat", "space_group": "P-3m1", "cell": {"a": 3.896, "c": 16.519}, "sites": [["Mg", "2d", "1/3", "2/3", 0.0899], ["Ga", "2d", "1/3", "2/3", 0.6841], ["Se", "2d", "1/3", "2/3", 0.3836], ["Se", "2d", "1/3", "2/3", 0.8254], ["S", "1a", 0, 0, 0]]}}, "values": {"formation_energy_eV_per_atom": -1.076, "energy_above_hull_meV_per_atom": 21, "cohesive_energy_eV_per_atom": 3.7, "band_gap_eV": 1.15, "gap_is_direct": true, "least_direct_gap_eV": 1.15, "density_g_per_cm3": 4.4, "volume_Å3_per_atom": 22.5, "magnetic_order": "none", "dimensions_of_bonding": 2, "is_polar": false, "nearest_neighbours_Å": {"Ga–Se": 2.3, "Mg–Se": 2.63, "Mg–S": 2.67}, "neighbours": {"Mg": "3 Se at 2.63 Å and 3 S at 2.67 Å [MgSe₃S₃ octahedron, angles 87 to 94°]", "Ga": "4 Se (1 at 2.30 and 3 at 2.47 Å) [GaSe₄ tetrahedron, angles 102 to 116°]", "Se1": "3 Ga at 2.47 Å", "Se2": "1 Ga at 2.30 Å and 3 Mg at 2.63 Å", "S": "6 Mg at 2.67 Å"}, "shortest_distances_of_other_pairs_Å": {"Mg–Mg": 3.71, "Ga–Ga": 3.84}, "lowest_mixture_of_other_formulas": [{"formula": "MgGa2Se4", "space_group": "I-4", "share_of_atoms": 0.778, "formation_energy_eV_per_atom": -0.925, "structure_is_by_analogy": true}, {"formula": "MgS", "space_group": "Fm-3m", "share_of_atoms": 0.222, "formation_energy_eV_per_atom": -1.699, "structure_is_from": "the Materials Project"}], "energy_above_that_mixture_meV_per_atom": 21}, "notes_on_the_results": {"notes": ["Through its 3 Se and 3 S, Mg shares edges with 9 Mg, and corners with 3 Mg (Mg–S–Mg 180°) and 3 Ga. Through its 4 Se, Ga shares corners with 3 Mg and 6 Ga (Ga–Se–Ga 102°).", "The strongest bonds, judged by their lengths, form layers, and the shortest contact between those is Se–Se at 3.96 Å.", "No moments survive from a start with parallel spins.", "The band gap is direct, at Γ."]}, "run_times": {"relaxation_and_ground_state": ["The learned potential PET-MAD, first guess at the structure, which DFT may not use (9 atoms): 10 s on 4 vCPUs (AMD EPYC).", "r²SCAN+rVV10 single point (9 atoms, 72 k-points, spin-polarised): 14 s on 4 vCPUs (AMD EPYC).", "r²SCAN+rVV10 relaxation, 2 runs (9 atoms): 26 s (72 k-points, 8 steps) and 29 s (225 k-points, 3 steps) on 4 vCPUs (AMD EPYC).", "r²SCAN+rVV10 single point with band energies, 2 runs (9 atoms, 72 k-points): 11 s (bands at 38 k-points) and 11 s (bands at 3 k-points) on 4 vCPUs.", "Together these used 6.7 vCPU-minutes."]}}